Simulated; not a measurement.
{"formula": "KTaP2O6(P2O7)", "space_group": "P2_12_12_1", "property": "point defect", "of": {"defect": "K vacancy"}, "method": {"name": "r²SCAN supercell at one k-point, searched from several starting structures in PBEsol, corrected for its size, and set against HSE06's band edges", "program": "VASP 6.6.1, with our DFT code for the band edges and the permittivity, and pydefect 0.10.1 for the correction"}, "notes": ["Charges from +1 to −1 were calculated, in a supercell of 152 atoms whose images lie 11.0 Å apart. There, at one mean-value k-point, away from Γ, VASP relaxed six defect structures with PBEsol, and then, with r²SCAN, the best at each charge that the defect held. A relaxation stops, often at its first step in the second functional, once it is predicted to gain under 4 meV more in the first or 8 meV in the second, and that gain is counted. One that runs out of steps may have up to 50 meV left. The size correction (after Kumagai and Oba) uses a static permittivity of 6.5 to 8.0 by axis.", "The band edges are HSE06's, by our DFT code, 5.4 eV apart. Aligned by the mean electrostatic potential, HSE06's valence-band top lies 0.82 eV below r²SCAN's, and its conduction-band bottom 0.31 eV above r²SCAN's, whose gap is 4.29 eV with the supercell's settings. These values leave out spin–orbit coupling, which narrows the ground state's gap by 0.11 eV. Unless it is said below, a deep level stays put while those edges move, so its depth changes by that edge's shift.", "The remaining notes are on the crystal's structure and ground state.", "In a wide-gap oxide of Ti, V, Nb, Ta, Mo or W, the gap in r²SCAN is typically 0 to 15% below the measured edge of absorption, by our tests.", "With spin–orbit coupling a gap in r²SCAN is usually too narrow, so it needn't be nearer the real one than the gap without."], "caution": "Some of these results are doubtful; see the notes after them.", "values": {"stable_charges": null, "transition_levels": null, "formation_energy_with_fermi_level_at_valence_band_top_eV": null, "formation_energy_with_fermi_level_in_mid_gap_eV": null}, "structure": {"cell": {"a": 7.072, "b": 8.453, "c": 17.972}, "sites": [["K", "4a", 0.2402, 0.2006, 0.024], ["Ta", "4a", 0.2273, 0.7812, 0.7906], ["P", "4a", 0.0587, 0.7868, 0.073], ["P", "4a", 0.0803, 0.3921, 0.5729], ["P", "4a", 0.0992, 0.8418, 0.3207], ["P", "4a", 0.0984, 0.4005, 0.8344], ["O", "4a", 0.0083, 0.2688, 0.5119], ["O", "4a", 0.0052, 0.8328, 0.8542], ["O", "4a", 0.042, 0.557, 0.5543], ["O", "4a", 0.0523, 0.8414, 0.4], ["O", "4a", 0.0683, 0.3005, 0.2317], ["O", "4a", 0.0833, 0.8321, 0.7022], ["O", "4a", 0.0989, 0.399, 0.9158], ["O", "4a", 0.1168, 0.2394, 0.3828], ["O", "4a", 0.1346, 0.563, 0.7976], ["O", "4a", 0.15, 0.9361, 0.0919], ["O", "4a", 0.185, 0.9974, 0.2905], ["O", "4a", 0.1978, 0.6384, 0.0787], ["O", "4a", 0.2436, 0.7075, 0.2961]], "relaxed_in": "r²SCAN", "starting_structure": "a calculated one from the Materials Project"}, "ground_state": {"method": "r²SCAN", "program": "our DFT code", "energy_above_hull_meV_per_atom": 0, "magnetic_order": "none"}, "notes_on_the_results": {"notes": ["The defect's levels aren't settled, since at a charge of +1 a run didn't finish or didn't settle.", "The study goes on without counting those runs of the defect, so none of the numbers below is settled. As the Fermi level rises through the gap, the defect's charge goes from 0 to −1. (0/−1) lies 1.89 eV above the valence-band top and 3.55 eV below the conduction-band bottom: its hole traps itself on a single O (one with 1 K and 1 P neighbours). That comes from the closed shell's own orbital, counted from the band edge, which avoids the self-interaction that spreads such a carrier. This level moves with that edge, so HSE06's shift is no part of its depth. A missing state could only deepen the acceptor level.", "At a charge of −1, its 7 nearest O (at first 2.62 to 2.88 Å away) move by up to 0.2 Å outwards and 0.1 Å inwards. At a charge of 0 the defect has the trapped hole. 80% of its orbital is on one O, with 12% on another O nearby. The first O's bond to P, of 1.45 Å, lengthens by 0.10 Å, and its bond to K, of 2.62 Å, lengthens by 0.16 Å.", "Formation energy, not settled: 0.77 eV with the Fermi level in mid-gap (1.60 eV at the valence-band top and −1.94 eV at the conduction-band bottom), under the conditions of growth that favour the defect most, with a chemical potential, counted from the element at 0 K, of −4.95 eV for K, in equilibrium with O₂ gas at 1000 K and 1 bar, solid P₂O₅ from the Materials Project and solid TaO(PO₄) from the Materials Project. Under the conditions that favour it least, it costs 1.95 eV more. Where the energy is below zero, the defect would form until it had moved the Fermi level.", "At a charge of 0 the defect can capture an electron from the conduction-band bottom, which frees 3.55 eV. Its luminescence isn't settled, since its levels aren't, so these numbers are only for information. The atoms then move, by 3.1 amu^½ Å in mass-weighted distance, and give 1.44 eV to phonons, so the emission peaks at 2.11 eV. Of that relaxation, 0.29 eV is the correction for the cell's size, mostly for the ions' polarisation beyond it. The motion and its forces are only those within the cell. By the forces that set off that motion, the phonons' mean energy is 99 meV, and so the Huang–Rhys factor is 14. That makes the band 0.89 eV wide at half its height in the cold, and 0.91 eV at 300 K. The two states' parabolas cross 0.78 eV up, which is the classical barrier to capture without light. Any error in HSE06's gap passes into these energies.", "At a charge of +1 at least one starting structure didn't settle, or rearranged the whole cell, and is left out.", "The remaining notes are on the crystal's structure and ground state.", "The ground state's band edges weren't searched for again with spin–orbit coupling, so its gap with that may be too wide."], "on_the_method": {"known_error": "This sort of defect wasn't checked systematically, but donors' levels deeper than 0.1 eV were 0.4 eV from measured ones on average, and anion vacancies' 0.6 eV; formation energies were 0.5 eV off for Schottky and Frenkel pairs, nearly all in halides, and a like calculation of neutral oxygen vacancies was 0.8 eV off."}}, "run_times": {"this_property": ["Our DFT code, HSE06 single point with band energies (76 atoms, 9 k-points, bands at 1 k-point): 7.1 min on 32 vCPUs (AMD EPYC).", "Our DFT code, r²SCAN single point with band energies (76 atoms, 16 k-points, bands at 4 k-points): 94 s on 16 vCPUs (Intel Xeon).", "Our DFT code, r²SCAN DFPT Γ-point phonons, permittivity and Born charges with their ground state (76 atoms, 8 k-points, further k-points of its own for the field's response): 23 min on 16 vCPUs (Intel Xeon).", "pydefect, finite-size charge corrections, 14 runs: 2 to 4 s each on 4 vCPUs (AMD EPYC), summing to 43 s.", "Its runs, timed or not, include those on the perfect crystal, and any on an element, but not those behind its hull of competing phases."]}}